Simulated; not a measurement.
{"formula": "Sr2Ru7O18", "space_group": "P-1", "property": "dielectric response", "method": {"name": "PBEsol+U (U = 3.5 eV on Ru) perturbation theory, at 0 K, in its magnetic order", "program": "dft", "known_error": "In our tests of PBEsol on magnetic insulators, nearly all with a U, the electronic permittivity was typically 17% above the measured one (17 crystals, whose mean errors ran from 5 to 40%), and the static one typically 15% off, mostly too high, and at worst by about 43% (19, many measured at room temperature), but no tested crystal had a moment on a 4d or 5d metal."}, "notes": ["The indices and the reflectance, at normal incidence, hold well below the gap and above the vibrations, and the polarisability is by Clausius and Mossotti's relation. A single permittivity is a mean over directions, and the single index and the reflectance follow from the mean electronic permittivity. The principal indices are listed lowest first, and the birefringence is their spread.", "Tensors have x along a and y in the plane of a and b, and a Born tensor is that of the atom at its site's listed position, with a row for each direction of the field. An element's sites are numbered in the structure's order.", "The listed frequencies are harmonic, at Γ and transverse, with each degenerate set given once. Stability away from Γ wasn't calculated.", "The remaining notes are on the crystal's structure and ground state.", "r²SCAN can choose the wrong magnetic order, or give one to a crystal that really has none."], "caution": "Some of these results are doubtful; see the notes after them.", "structure": {"cell": {"a": 6.665, "b": 7.048, "c": 7.538, "alpha": 92.39, "beta": 95.24, "gamma": 115.94}, "sites": [["Sr", "2i", 0.3148, 0.6826, 0.1046], ["Ru", "1a", 0, 0, 0], ["Ru", "2i", 0.1702, 0.3813, 0.6955], ["Ru", "2i", 0.2056, 0.8781, 0.6891], ["Ru", "2i", 0.387, 0.2803, 0.3831], ["O", "2i", 0.0637, 0.2723, 0.916], ["O", "2i", 0.0911, 0.7616, 0.4537], ["O", "2i", 0.0917, 0.1295, 0.2508], ["O", "2i", 0.1043, 0.6058, 0.7832], ["O", "2i", 0.2831, 0.1682, 0.6099], ["O", "2i", 0.287, 0.0111, 0.9305], ["O", "2i", 0.32, 0.5159, 0.4769], ["O", "2i", 0.4835, 0.5509, 0.8109], ["O", "2i", 0.4969, 0.0838, 0.3238]], "relaxed_in": "r²SCAN", "starting_structure": "a guess, made by putting other elements into another crystal's structure, and relaxing or resizing it with learned potentials"}, "values": {"static_permittivity": 27.2, "electronic_permittivity": 13.8, "ionic_permittivity": 13.4, "refractive_index": 3.71, "principal_refractive_indices": [3.552, 3.732, 3.837], "birefringence": 0.285, "reflectance_below_the_gap": 0.331, "electronic_polarisability_Å3_per_formula_unit": 60.6, "static_permittivity_tensor": [[23.2, -0.3, -0.4], [-0.3, 29.0, 0.4], [-0.4, 0.4, 29.2]], "electronic_permittivity_tensor": [[14.2, -0.7, 0.3], [-0.7, 13.8, 0.6], [0.3, 0.6, 13.3]], "born_charges_e": [{"site": "Sr", "mean": 3.14, "tensor": [[2.84, -0.26, 0.5], [0.16, 2.83, 0.02], [0.55, -0.09, 3.75]]}, {"site": "Ru1", "mean": 5.55, "tensor": [[3.35, -1.04, -1.42], [-2.86, 5.55, 0.99], [-2.56, -3.69, 7.76]]}, {"site": "Ru2", "mean": 3.73, "tensor": [[3.51, -0.01, 0.03], [1.13, 3.82, 1.08], [-0.95, 0.03, 3.85]]}, {"site": "Ru3", "mean": 5.9, "tensor": [[5.64, -0.54, -0.63], [-0.08, 6.32, 0.03], [0.88, 0.67, 5.73]]}, {"site": "Ru4", "mean": 5.23, "tensor": [[5.94, 0.21, -1.88], [1.39, 6.08, -1.08], [0.01, 1.01, 3.66]]}, {"site": "O1", "mean": -2.56, "tensor": [[-1.13, 0.19, 0.34], [0.32, -3.16, 1.18], [0.29, 2.87, -3.4]]}, {"site": "O2", "mean": -1.18, "tensor": [[-0.36, -0.18, -0.78], [-0.41, -1.01, -1.09], [-0.29, -0.73, -2.17]]}, {"site": "O3", "mean": -2.79, "tensor": [[-3.77, -0.84, -0.18], [-0.51, -1.48, -1.23], [-0.59, -0.98, -3.12]]}, {"site": "O4", "mean": -2.1, "tensor": [[-1.37, 0.83, -0.19], [0.18, -3.22, 0.67], [0.46, -0.06, -1.7]]}, {"site": "O5", "mean": -2.6, "tensor": [[-1.98, 0.62, 1.4], [0.8, -4.23, 1.62], [0.08, 0.56, -1.59]]}, {"site": "O6", "mean": -2.62, "tensor": [[-1.87, 0.13, 0.89], [0.03, -1.6, -1.57], [0.91, -0.66, -4.39]]}, {"site": "O7", "mean": -1.8, "tensor": [[-1.85, -0.16, 0.44], [-0.95, -2.1, -0.18], [0.64, -0.52, -1.45]]}, {"site": "O8", "mean": -2.53, "tensor": [[-2.5, -1.17, -0.44], [-1.49, -2.8, 0.79], [-0.55, 0.04, -2.3]]}, {"site": "O9", "mean": -2.58, "tensor": [[-4.77, 1.68, 1.2], [0.87, -2.22, -0.73], [-0.16, -0.29, -0.74]]}], "infrared_active_frequencies_cm-1": [77, 82, 109, 153, 159, 173, 192, 214, 226, 233, 248, 273, 283, 295, 308, 313, 326, 351, 371, 380, 399, 432, 441, 473, 475, 490, 494, 496, 504, 511, 532, 553, 572, 619, 641, 651, 685, 715, 770], "permittivity_that_each_adds": [2.38, 2.13, 1.35, 0.14, 0.14, 0.19, 0.08, 0.15, 0.05, 0.1, 0.12, 0.05, 0.12, 0.03, 0.02, 0.15, 0.18, 0.25, 0.16, 0.48, 0.17, 0.22, 0.21, 0.15, 0.02, 0.22, 0.48, 0.33, 0.62, 0.52, 0.03, 0.22, 0.6, 0.46, 0.31, 0.34, 0.12, 0.06, 0.05], "other_optical_frequencies_cm-1": [74, 85, 116, 123, 140, 156, 174, 184, 195, 217, 226, 237, 249, 275, 289, 307, 325, 365, 377, 387, 390, 408, 423, 454, 470, 487, 505, 518, 526, 532, 553, 578, 601, 625, 646, 664, 708, 727, 772], "highest_polar_longitudinal_frequency_cm-1": 777}, "ground_state": {"method": "r²SCAN", "program": "dft", "energy_above_hull_meV_per_atom": 15, "magnetic_order": "antiferromagnetic", "kind_of_order_is_decided_in_this_method": false}, "notes_on_the_results": {"notes": ["In r²SCAN the gap is under 0.3 eV, so the crystal was relaxed again in PBEsol+U, with a U of 3.5 eV on Ru. These results are for that crystal, and the structure that is given is the one from which it began. The new cell is 0.7% smaller, and its gap on the k-mesh is 0.59 eV.", "The k-mesh may be coarse for the vibrations. It wasn't refined further, since a small error in their forces would change the static permittivity by under 4%.", "The least direct gap is only 0.59 eV in PBEsol+U, whose gaps are usually too narrow, so the electronic permittivity and the figures that grow with it may be too large. In our tests r²SCAN's ε∞ was 7% above measurement in GaAs, but 29% in Cu₂O, whose band edge has d states.", "Of the 13.4 that the ions add to the mean permittivity, 2.38 comes from the vibration at 77 cm⁻¹ (kinetic energy 82% Sr and 12% Ru), 2.13 from that at 82 cm⁻¹ (82% Sr and 12% Ru) and 1.35 from that at 109 cm⁻¹ (76% Sr, 14% Ru and 11% O). The polar vibrations' mean frequency, weighted by what each adds and taken over inverse squares, is 122 cm⁻¹.", "The lowest optical vibration's kinetic energy is 95% Sr, and the highest one's 96% O.", "With so narrow a gap the electronic permittivity can be far off.", "The structure's symmetry forbids piezoelectricity.", "A separate calculation in HSE06, on the structure that is given, gave a mean electronic permittivity of 9.71. HSE06 was usually the nearer to measurement in our tests on magnets, so this record's electronic permittivity and indices may be too high by more than its known error says. But with so narrow a gap HSE06's can be far off too.", "The remaining notes are on the crystal's structure and ground state.", "The magnetic order is undecided, since the lowest states are too close to rank with confidence.", "Against the structure on which the magnetic orders were first compared, the lowest one's relaxation strains the crystal by up to 1.9% and shifts atoms by up to 0.10 Å.", "Without a U, the gap in r²SCAN of a compound with moments on an open d shell can be several times too narrow.", "The ground state leaves out spin–orbit coupling, which is strong on Ru, and can change or remove the moments, and with them the order and any gap."]}, "run_times": {"this_property": ["PBEsol+U single point, 4 runs (54 atoms, spin-polarised): from 16 s (18 k-points) to 82 s (96 k-points) on 16 vCPUs, summing to 2.4 min.", "PBEsol+U search for the lowest filling of the orbitals (54 atoms, 6 k-points, spin-polarised, light settings): 2.0 min on 16 vCPUs (Intel Xeon).", "PBEsol+U relaxation (54 atoms, 36 k-points, spin-polarised, 6 steps): 64 s on 16 vCPUs (Intel Xeon).", "PBEsol+U single point with band energies, 3 runs (54 atoms, 72 k-points, spin-polarised): from 1.7 min (bands at 30 k-points) to 2.8 min (bands at 75 k-points) on 16 vCPUs (Intel Xeon), summing to 6.6 min.", "PBEsol+U DFPT Γ-point phonons, permittivity and Born charges with their ground state (54 atoms, 72 k-points, further k-points of its own for the field's response, spin-polarised): 70 min on 16 vCPUs (AMD EPYC).", "Together these used 22 vCPU-hours."]}}